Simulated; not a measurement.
{"subject": "Segregation of Sb in place of Si to the (112)[1-10] symmetric tilt boundary of WSi2 (C11b)", "series": ["Guests in place of Si at the (112)[1-10] symmetric tilt boundary of WSi2 (C11b), in which the guest changes", "Sb in place of Si at the grain boundaries of WSi2 (C11b), in which the boundary changes"], "method": "Plane-wave PAW r²SCAN, at a cutoff of 330 eV, with no spin–orbit coupling, zero-point energy or entropy. The periodic cell has 168 sites and one guest for every 0.82 nm² of the boundary, 9.1 Å from its images. Its size is fixed, and its second boundary, whose atoms are held, is 14.1 Å away. The learned potential PET-MAD proposed forms at the boundary from 36 starts. r²SCAN relaxed 5 of those forms, mostly the likeliest to be lowest. The perfect crystal, in a cell of 81 sites, was searched likewise. Throughout, the perfect crystal included, the guest replaces one Si atom. It may prefer another sort of site, which isn't compared here. A guest beside a vacancy wasn't tried, and a large one may lie lower there. Relaxations ran to 0.015 eV/Å, looser than the program's default, on 5 k-points with a Gaussian smearing of 0.25 eV. Each energy is a single point on 24 k-points, at a smearing of 0.15 eV, with a search for lower electronic states, extrapolated to no smearing. In those the program solves a few k-points and interpolates to the rest, which isn't its default, and the search's trials take a coarser mesh. The other cells' meshes are about as dense. The other methods are such single points on r²SCAN's lowest structures, scaled to their own volume of WSi2: PBEsol (330 eV, lengths × 0.9988) and RPBE (330 eV, lengths × 1.011). Neighbours are an element's atoms up to 1.25 times as far as its nearest. A Bader charge is left out where the program warned that the basins are ill-defined. A segregation energy is a form's energy less that of the guest's lowest form in the perfect crystal, so a negative one means that the boundary binds it. Whether the guest would dissolve or precipitate isn't tested.", "known_errors": "In our tests on 6 cases in conducting compounds, twice the area moved the lowest segregation energy by 0.03 eV on average (3% of the mean size, and at most 0.05 eV), and the change in the work of separation by 0.02 eV on average (2% of the mean size, and at most 0.03 eV). Harder searches on other potentials found a form over 0.05 eV lower, in the bulk or at the boundary, in 1 of 20 random cases, and on the faces in 1 of 20. The wider cells were of NiAl, RuAl and TiN, the searches were in those, ZrN and TaN, and neither had a silicide or an antisite. In MoSi2 and WSi2 a defect's energy can converge slowly with the cell's size. So a weak binding's sign may differ at a lower coverage. For Si sites at this twin the two cells' errors mostly cancel, so the perfect crystal's usual cell is kept. ", "lab_check": "Too few measurements could be compared to pass or fail our segregation energies in conducting compounds. Against the only one, a loosely measured free energy in NiAl, r²SCAN bound the guest too strongly, by 438% of the measured size.", "clean_boundary": {"method": "r²SCAN", "crystal": "C11b", "disorientation_deg": 60.27, "energy_J_m2": 1.663, "excess_volume_A": 0.39, "work_of_separation_J_m2": 3.43, "roomiest_hole_radius_A": 2.3, "roomiest_hole_radius_in_the_bulk_A": 1.74, "repeat_in_coincidence_cells": 1, "found_by": "A search of 8,055 trials on interatomic potentials, ranked by the learned PET-MAD, varied the grains' slide, the boundary's number of atoms and its repeat, at the crystal's composition. r²SCAN relaxed the lowest candidates, and this is the lowest of those that ended soundly, or the simplest that ties with it. Another form lies within 3% of its energy."}, "in_the_perfect_crystal": [{"form": "in place of Si", "r²SCAN": {"site_without_the_guest": {"neighbours": "9 Si at a mean 2.88 Å and 5 W at a mean 2.61 Å", "Voronoi_volume_A3": 13.4}, "guest_to_neighbours_A": {"W": [2.64, 2.68, 2.68, 2.68, 2.68], "Si": [2.69, 2.71, 2.71, 2.71, 2.71, 3.23, 3.23, 3.23, 3.23]}, "guest_Voronoi_volume_A3": 14.5, "largest_move_of_the_host_A": 0.1, "guest_Bader_charge_e": -0.04}}], "at_the_boundary": [{"form": "in place of Si, on the plane", "such_places_per_nm2": 9.75, "r²SCAN": {"site_without_the_guest": {"neighbours": "4 Si at a mean 2.47 Å and 4 W at a mean 2.62 Å", "Voronoi_volume_A3": 14.0}, "guest_off_that_site_A": 1.29, "guest_to_neighbours_A": {"Si": [2.6, 2.8, 2.8, 2.8, 2.8], "W": [2.77, 2.77, 2.92, 2.92]}, "guest_Voronoi_volume_A3": 18.3, "largest_move_of_the_host_A": 2.26, "guest_Bader_charge_e": 0.06, "segregation_energy_eV": -1.06}}, {"form": "in place of Si, 1.3 Å from the plane (the roomiest site)", "such_places_per_nm2": 9.75, "r²SCAN": {"site_without_the_guest": {"neighbours": "5 W at a mean 2.66 Å and 5 Si at a mean 2.65 Å", "Voronoi_volume_A3": 14.6}, "guest_to_neighbours_A": {"W": [2.69, 2.69, 2.73, 2.73, 2.85], "Si": [2.74, 2.75, 2.75, 2.78, 2.83]}, "guest_Voronoi_volume_A3": 16.3, "largest_move_of_the_host_A": 0.17, "guest_Bader_charge_e": -0.14, "segregation_energy_eV": -0.88}}, {"form": "in place of Si, 2.8 Å from the plane", "such_places_per_nm2": 9.75, "r²SCAN": {"site_without_the_guest": {"neighbours": "5 W at a mean 2.64 Å and 9 Si at a mean 2.86 Å", "Voronoi_volume_A3": 13.7}, "guest_to_neighbours_A": {"W": [2.67, 2.67, 2.67, 2.72, 2.81], "Si": [2.72, 2.74, 2.74, 2.78, 2.8, 3.03, 3.03, 3.27, 3.27]}, "guest_Voronoi_volume_A3": 14.9, "largest_move_of_the_host_A": 0.12, "guest_Bader_charge_e": -0.06, "segregation_energy_eV": -0.43}}, {"form": "in place of Si, 3.6 Å from the plane (the tightest site)", "such_places_per_nm2": 9.75, "r²SCAN": {"site_without_the_guest": {"neighbours": "5 Si at a mean 2.57 Å and 5 W at a mean 2.60 Å", "Voronoi_volume_A3": 13.0}, "guest_to_neighbours_A": {"Si": [2.56, 2.65, 2.67, 2.72, 2.72, 3.17, 3.17], "W": [2.64, 2.65, 2.66, 2.66, 2.7]}, "guest_Voronoi_volume_A3": 14.2, "largest_move_of_the_host_A": 0.15, "segregation_energy_eV": 0.27}}], "lowest_form": {"segregation_energy_eV": {"r²SCAN": -1.06, "PBEsol": -1.15, "RPBE": -1.11}, "agreement": "The methods agree on the sign. In r²SCAN, PBEsol and RPBE the boundary binds the guest. They span 0.09 eV, or 8% of the largest."}, "cohesion": {"method": "The cell is parted at the weakest cut that was found for the clean boundary (others may be as weak) by 13 Å of vacuum, with a dipole correction, and relaxed. The change in the work of separation is the guest's energy on the faces less that in its lowest form at the boundary (Rice and Wang's measure), so a positive one strengthens it and a negative one embrittles it. This is ideal brittle parting, with no plasticity, and it matters only as far as the guest gathers there. r²SCAN relaxed 1 of the potential's forms on the faces.", "lab_check": "Too few measurements could be compared to pass or fail our changes to cohesion in conducting compounds. r²SCAN had the right sign for 0 of 2 guests that mechanical tests find to strengthen NiAl's boundaries, or for 2 of 2 with the guest left where the cut finds it. No other compound was checked.", "with_the_guest_in_its_lowest_form_on_or_just_under_either_face": {"form": "in place of Si, 0.4 Å beyond the outermost plane of a face that ends in Si", "r²SCAN": {"site_without_the_guest": {"neighbours": "1 Si at a mean 2.33 Å and 3 W at a mean 2.60 Å"}, "guest_off_that_site_A": 0.38, "guest_to_neighbours_A": {"Si": [2.64, 3.21], "W": [2.73, 2.73, 3.12]}, "largest_move_of_the_host_A": 0.05, "guest_Bader_charge_e": -0.18, "change_in_work_function_eV": -0.21, "segregation_energy_eV": -3.19}, "change_in_work_of_separation_eV_per_guest": {"r²SCAN": -2.13, "PBEsol": -1.89, "RPBE": -1.92}, "at_this_coverage": {"r²SCAN": {"J_m2": -0.42, "percent_of_the_clean_work": -12.1}}, "agreement": "The methods agree on the sign. In r²SCAN, PBEsol and RPBE it lowers the work of separation of the boundary. They span 0.24 eV, or 11% of the largest."}, "with_the_guest_left_where_that_cut_finds_it": "the same form"}, "structure": {"about": "The lowest form at the boundary, relaxed in r²SCAN, in Å, from the guest outwards. The boundary is normal to z.", "cell": [[9.084, 0.0, 0.0], [4.542, 9.029, 0.0], [0.0, 0.0, 28.266]], "atoms": "Sb 0.00 0.00 0.00; Si 0.00 -2.60 0.00; W 0.00 1.70 2.19; W 0.00 1.70 -2.19; Si 2.34 0.63 1.40; Si 2.34 0.62 -1.41; Si -2.34 0.63 1.40; Si -2.34 0.62 -1.41; W 2.38 -1.69 0.00; W -2.38 -1.69 0.00; Si 0.00 -0.59 3.45; Si 0.00 -0.59 -3.45; W 2.28 2.86 0.00; W -2.28 2.86 0.00; W 0.00 -2.93 2.29; W 0.00 -2.93 -2.29; Si 2.25 -1.69 2.75; Si 2.25 -1.69 -2.75; Si -2.25 -1.69 2.75; Si -2.25 -1.69 -2.75; Si 0.00 3.88 -1.12; Si 0.00 3.88 1.11; Si 2.27 2.81 -2.78; Si 2.27 2.81 2.78; Si -2.27 2.81 2.78; Si -2.27 2.81 -2.78; W 2.27 0.54 4.09; W -2.27 0.54 4.09; W 2.27 0.54 -4.09; W -2.27 0.54 -4.09; Si -4.54 -0.64 1.14; Si -4.54 -0.64 -1.14; Si -2.32 -3.91 1.39; Si 2.32 -3.91 1.39; Si 2.32 -3.91 -1.39; Si -2.32 -3.91 -1.39; Si 0.00 1.65 4.75; Si 0.00 1.65 -4.75; Si 0.00 3.92 3.56; Si 0.00 3.92 -3.56; W 4.54 1.67 2.24; W 4.54 1.67 -2.24; Si 0.00 -2.86 4.85; Si 0.00 -2.86 -4.85; W -4.54 -2.85 2.22; W -4.54 -2.85 -2.22; Si -4.54 -0.61 3.57; Si -4.54 -0.61 -3.57; Si 4.54 3.85 -1.13; Si 4.54 3.85 1.13; W 0.00 -0.60 6.08; W 0.00 -0.60 -6.09; Si -2.27 -1.71 5.42; Si 2.27 -1.71 5.42; Si 2.27 -1.71 -5.42; Si -2.27 -1.71 -5.42; W -2.27 -3.97 4.11; W 2.27 -3.97 4.11; W 2.27 -3.97 -4.11; W -2.27 -3.97 -4.11; Si -2.27 2.80 5.43; Si 2.27 2.80 5.43; Si 2.27 2.80 -5.43; Si -2.27 2.80 -5.43; Si 4.54 1.66 4.78; Si 4.54 1.66 -4.78; Si 4.54 3.93 -3.56; Si 4.54 3.93 3.56; Si 2.27 0.52 6.73; Si -2.27 0.52 6.73; Si 2.27 0.52 -6.73; Si -2.27 0.52 -6.73; Si -4.54 -2.86 4.77; Si -4.54 -2.86 -4.77; W 0.00 3.91 6.11; W 0.00 3.91 -6.11; Si 0.00 1.66 7.41; Si 0.00 1.66 -7.41; W -4.54 -0.60 6.11; W -4.54 -0.60 -6.11; Si 0.00 -2.85 7.43; Si 0.00 -2.85 -7.43; Si -2.27 -3.99 6.73; Si 2.27 -3.99 6.73; Si 2.27 -3.99 -6.73; Si -2.27 -3.99 -6.73; W -2.27 -1.73 8.03; W 2.27 -1.73 8.03; W 2.27 -1.73 -8.03; W -2.27 -1.73 -8.03; W 4.54 3.91 6.12; W 4.54 3.91 -6.12; Si 0.00 -0.62 8.71; Si 0.00 -0.62 -8.71; W -2.27 2.78 8.03; W 2.27 2.78 8.03; W -2.27 2.78 -8.03; W 2.27 2.78 -8.03; Si 4.54 1.65 7.43; Si 4.54 1.65 -7.43; Si -4.54 -2.86 7.42; Si -4.54 -2.86 -7.42; Si 0.00 3.89 8.71; Si 0.00 3.89 -8.71; Si -2.27 0.52 9.38; Si 2.27 0.52 9.38; Si -2.27 0.52 -9.38; Si 2.27 0.52 -9.38; Si -4.54 -0.62 8.72; Si -4.54 -0.62 -8.72; W 0.00 1.64 10.03; W 0.00 1.64 -10.03; W 0.00 -2.88 10.04; W 0.00 -2.88 -10.04; Si -2.27 -4.00 9.38; Si 2.27 -4.00 9.38; Si -2.27 -4.00 -9.38; Si 2.27 -4.00 -9.38; Si 4.54 3.89 8.72; Si 4.54 3.89 -8.72; Si -2.27 -1.74 10.58; Si 2.27 -1.74 10.58; Si -2.27 -1.74 -10.58; Si 2.27 -1.74 -10.58; W 4.54 1.64 10.04; W 4.54 1.64 -10.04; Si -2.27 2.77 10.58; Si -2.27 2.77 -10.58; Si 2.27 2.77 10.58; Si 2.27 2.77 -10.58; W -4.54 -2.88 10.04; W -4.54 -2.88 -10.04; Si 0.00 -0.63 11.37; Si 0.00 -0.63 -11.37; Si 0.00 3.89 11.37; Si 0.00 3.89 -11.37; W -2.27 0.51 11.92; W -2.27 0.51 -11.92; W 2.27 0.51 -11.92; W 2.27 0.51 11.92; Si -4.54 -0.63 11.37; Si -4.54 -0.63 -11.37; W -2.27 -4.01 11.92; W -2.27 -4.01 -11.92; W 2.27 -4.01 11.92; W 2.27 -4.01 -11.92; Si 4.54 3.89 11.37; Si 4.54 3.89 -11.37; Si 0.00 1.55 -12.79; Si 0.00 1.55 12.79; Si 0.00 -2.97 -12.79; Si 0.00 -2.97 12.79; Si -2.27 -1.69 -13.01; Si 2.27 -1.69 -13.01; Si -2.27 -1.69 13.01; Si 2.27 -1.69 13.01; Si -2.27 2.82 -13.01; Si 2.27 2.82 -13.01; Si -2.27 2.82 13.01; Si 2.27 2.82 13.01; Si 4.54 1.55 -12.79; Si 4.54 1.55 12.79; Si -4.54 -2.97 -12.79; Si -4.54 -2.97 12.79; W 0.00 -0.67 14.13; W 0.00 3.84 14.13; W -4.54 -0.67 14.13; W 4.54 3.84 14.13"}, "run_times": ["relaxations with the learned potential PET-MAD, which propose the guest's sites, 3 runs (81 to 168 atoms): 42 to 190 s each on 16 vCPUs (AMD EPYC, Intel Xeon).", "r²SCAN relaxation, 13 runs (81 to 168 atoms): 54 to 290 s each on 8 vCPUs (AMD EPYC).", "r²SCAN single point, with a search for lower electronic states, in the DFT code, 2 runs (81 atoms): 256 to 266 s each on 8 vCPUs (AMD EPYC).", "PBEsol stresses of the perfect crystal, for its lattice, in the DFT code (3 atoms): 22 s on 16 vCPUs (AMD EPYC).", "PBEsol single point, with a search for lower electronic states, in the DFT code, 2 runs (81 atoms): 115 to 118 s each on 8 vCPUs (AMD EPYC).", "RPBE stresses of the perfect crystal, for its lattice, in the DFT code (3 atoms): 25 s on 16 vCPUs (AMD EPYC).", "RPBE single point, with a search for lower electronic states, in the DFT code, 2 runs (81 atoms): 89 to 165 s each on 8 vCPUs (AMD EPYC).", "r²SCAN single point, with a search for lower electronic states, in the DFT code, 2 runs (168 atoms): 44 to 45 s each on one H100.", "r²SCAN single point, with a search for lower electronic states, in the DFT code, 5 runs (168 atoms): 347 to 667 s each on 16 vCPUs (AMD EPYC, AMD EPYC 9R45).", "PBEsol single point, with a search for lower electronic states, in the DFT code, 2 runs (168 atoms): 258 to 429 s each on 16 vCPUs (AMD EPYC, AMD EPYC 9R45).", "PBEsol single point, with a search for lower electronic states, in the DFT code, 2 runs (168 atoms): 26 to 46 s each on one H200.", "RPBE single point, with a search for lower electronic states, in the DFT code, 2 runs (168 atoms): 222 to 637 s each on 16 vCPUs (AMD EPYC 9R45, Intel Xeon).", "RPBE single point, with a search for lower electronic states, in the DFT code (168 atoms): 21 s on one H200.", "RPBE single point, with a search for lower electronic states, in the DFT code (168 atoms): 27 s on one H100."]}